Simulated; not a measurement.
{"formula": "KAg2FeV2O8", "space_group": "P-3", "property": "refractive index and optical absorption", "method": {"name": "r²SCAN+U by independent particles, moved to HSE06's gap, without excitons, local fields, phonons or spin–orbit coupling", "program": "dft", "known_error": "We have no test on magnets, and in our tests on 54 other crystals with direct gaps over 1.2 eV, it missed the refractive index measured below the gap by 3% on average."}, "notes": ["In a magnet one shift for all transitions is crude, and those within an ion's own shell, which colour many such crystals, are missing.", "The onsets share the error of HSE06's gap. In our tests on 44 magnetic insulators of 3d metals, HSE06 missed the measured gap, mostly an edge of absorption, by 0.7 eV on average, and was usually too wide.", "The remaining notes are on the crystal's structure and ground state.", "In our tests on oxides, the gap in r²SCAN with a U missed measured ones by 0.5 eV on average, and was about as often too wide as too narrow.", "r²SCAN+U can choose the wrong magnetic order, or give one to a crystal that really has none."], "caution": "Some of these results are doubtful; see the notes after them.", "values": {"refractive_index_at_long_wavelengths": 2.16, "electronic_permittivity": 4.66, "refractive_index_at_589_nm": 2.26, "refractive_index_at_589_nm_by_polarisation": {"across c": 2.25, "along c": 2.3}, "birefringence_at_long_wavelengths": 0.057, "birefringence_at_589_nm": 0.057, "abbe_number": 14, "onset_of_direct_absorption_at_1_per_μm_eV": 3.29, "onset_above_band_gap_eV": 0.13, "onset_of_direct_absorption_at_10_per_μm_eV": 3.41, "direct_absorption_at_589_nm_per_μm": 0, "efficiency_of_an_ideal_solar_cell_0.5_μm_thick_by_direct_absorption_percent": 2.3}, "structure": {"cell": {"a": 5.471, "c": 7.291}, "sites": [["K", "1a", 0, 0, 0], ["Ag", "2d", "1/3", "2/3", 0.2806], ["Fe", "1b", 0, 0, 0.5], ["V", "2d", "1/3", "2/3", 0.7365], ["O", "2d", "1/3", "2/3", 0.9629], ["O", "6g", 0.0824, 0.3308, 0.6614]], "relaxed_in": "r²SCAN+U (U = 2.5 eV on Fe and 1 eV on V)", "starting_structure": "a calculated one from the Materials Project"}, "ground_state": {"method": "r²SCAN+U", "program": "dft", "energy_above_hull_meV_per_atom": 0, "magnetic_order": "antiferromagnetic"}, "notes_on_the_results": {"notes": ["Every transition is moved up by 1.05 eV, which makes the least direct gap 3.21 eV, as in HSE06. The band gap in HSE06 is 3.16 eV, and without phonons nothing is absorbed between the two.", "The transition across r²SCAN+U's least direct gap is forbidden or nearly so: its Kane energy 2|p|²/m is under 0.01 eV. The first transition at that point whose mean Kane energy is 1 eV or more lies 2.78 eV higher.", "The polarisations' onsets lie close together: their spread, from where one reaches 1 per μm to where all do, is 0.06 eV.", "Up to 10 eV, the mean ε₂, smoothed, has peaks of 2.5 at 4.0 eV, 4.5 at 4.9 eV, 6.4 at 6.3 eV and 5.1 at 7.2 eV.", "Sunlight (AM1.5G) offers 1.2 mA/cm² above the band gap of 3.16 eV, of which a film 500 nm thick on a mirror, with no reflection at its front, absorbs 0.9 by direct transitions. With only the radiative loss of a perfect absorber with that gap, a film's efficiency would be 2.3%.", "The order of its spins splits polarisations that the given structure makes alike, so the spread of the onsets is unsure, and the birefringence may owe something to that order."]}, "run_times": {"this_property": ["HSE06 single point with band energies (28 atoms, 24 k-points, bands at 6 k-points, spin-polarised): 2.6 min on 16 vCPUs (AMD EPYC).", "r²SCAN+U single point with independent-particle optics, 2 runs (28 atoms, 96 k-points, spin-polarised): 61 s (1 k-point for the optics, 70 empty bands) and 55 min (112 empty bands) on 16 vCPUs (AMD EPYC).", "Together these used 16 vCPU-hours."]}}